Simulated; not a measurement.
{"formula": "Sc3CoSi2", "space_group": "Pnma", "property": "electric field gradients and quadrupole couplings", "method": {"name": "r²SCAN", "program": "dft", "known_error": "In our tests on 74 crystals, none a known magnet or with a U, 83 quadrupole couplings lay typically 10% from the measured ones, but small ones can be far off, and in four salts with nearly degenerate d orbitals Fe's Mössbauer splittings were mostly 1.6 to 3 times too large."}, "notes": ["The gradients are for atoms at rest. Vzz is the tensor's principal value of largest size. A coupling is the size of eQVzz/h, for the isotope's tabulated quadrupole moment Q (Stone, IAEA, INDC(NDS)-0833, 2021). A site's number counts its element's sites in the structure's order.", "The gradients are those of the magnetic state, whose order, uneven filling of the orbitals or slight distortion can give a site a gradient or an asymmetry that the structure's symmetry forbids. Where it makes a site's atoms differ, the largest is given. An NQR line leaves out the hyperfine field of that order, which would split it.", "The remaining notes are on the crystal's structure and ground state.", "r²SCAN puts the magnetic metals Cr, Fe and Co too low in energy beside many of their compounds, so one that has been made can seem unstable, most of all where that element is among its competing phases.", "r²SCAN can give a metal moments that are too large, or that the real one lacks, and can choose the wrong order."], "caution": "Some of these results are doubtful; see the notes after them.", "values": {"sites": {"Sc1": {"Vzz_1e21_V_per_m2": -1.73, "asymmetry": 0.42, "Vzz_axis": "along c", "isotope": "45Sc", "quadrupole_coupling_size_MHz": 9.2, "highest_NQR_line_MHz": 1.94}, "Sc2": {"Vzz_1e21_V_per_m2": -2.18, "asymmetry": 0.74, "Vzz_axis": "towards a neighbouring Si", "isotope": "45Sc", "quadrupole_coupling_size_MHz": 11.6, "highest_NQR_line_MHz": 2.35}, "Sc3": {"Vzz_1e21_V_per_m2": 2.62, "asymmetry": 0.3, "Vzz_axis": "towards a neighbouring Si", "isotope": "45Sc", "quadrupole_coupling_size_MHz": 14.0, "highest_NQR_line_MHz": 2.96}, "Co": {"Vzz_1e21_V_per_m2": 11.0, "asymmetry": 0.13, "isotope": "59Co", "quadrupole_coupling_size_MHz": 112, "highest_NQR_line_MHz": 23.9}, "Si1": {"Vzz_1e21_V_per_m2": 1.82, "asymmetry": 0.11}, "Si2": {"Vzz_1e21_V_per_m2": 2.86, "asymmetry": 0.09}}}, "structure": {"cell": {"a": 10.698, "b": 4.019, "c": 9.908}, "sites": [["Sc", "4c", 0.0516, 0.25, 0.1324], ["Sc", "4c", 0.2266, 0.25, 0.8058], ["Sc", "4c", 0.3668, 0.25, 0.0701], ["Co", "4c", 0.1223, 0.25, 0.3821], ["Si", "4c", 0.3112, 0.25, 0.5039], ["Si", "4c", 0.4868, 0.25, 0.8266]], "relaxed_in": "r²SCAN", "starting_structure": "a calculated one from the Alexandria database"}, "ground_state": {"method": "r²SCAN", "program": "dft", "energy_above_hull_meV_per_atom": 62, "magnetic_order": "ferrimagnetic", "kind_of_order_is_decided_in_this_method": false}, "notes_on_the_results": {"notes": ["At Co, Si1 and Si2, a coarser mesh of k-points may change the gradient by up to a quarter, or by 0.04 × 10²¹ V/m² where it is small.", "The remaining notes are on the crystal's structure and ground state.", "The magnetic order is undecided, since the lowest states are too close to rank with confidence."]}, "run_times": {"this_property": ["r²SCAN single point with electric field gradients, 2 runs (24 atoms, spin-polarised): 69 s (216 k-points) and 3.0 min (480 k-points) on 16 vCPUs (AMD EPYC)."]}}